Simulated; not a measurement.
{"pair": "Ba–Au", "atomic_numbers": [56, 79], "series": ["Short-range repulsion between Ba and another atom", "Short-range repulsion between Au and another atom"], "about": "The energy of two neutral atoms as they're pushed together, over that of the separate atoms in the same method. It sets how an ion scatters and slows in plasma etching, sputtering and implantation. Each value is that of the lowest electronic state found with the nuclei at rest. A real collision can be too fast to stay in that state, and can eject electrons, and in a solid the neighbours change the last few eV.", "method": "All-electron calculations in PySCF, spin-unrestricted, with scalar relativity (spin-free X2C), Gaussian nuclei, density fitting and no spin–orbit coupling. The basis is Dyall's uncontracted all-electron triple-zeta one, to which we added even-tempered diffuse functions, and d and f functions in its gaps. It has no counterpoise correction. Of the functionals, r²SCAN is the main one, and only ωB97M-V has a term for dispersion.", "search": "At each distance r²SCAN searched the spins and the numbers of filled σ, π, δ and φ orbitals, in the like double-zeta basis, with real orbitals and the symmetry C2v. It moved one electron at a time, tried the neighbouring distances' configurations and orbitals, and tried opposite spins on the two atoms. The other methods ranked up to twelve of its configurations within 2 eV of its lowest, in that basis. Its own lowest few and each of theirs were then run in the triple-zeta basis, where each method gives its lowest. They all start from r²SCAN's orbitals, so they can miss a state that it puts higher or lacks, as where Hartree–Fock would part the two spins further, or slide into another of the same symmetry. No solution's stability was tested, so one may be a saddle point, and too high. For each free atom, up to eight within 2 eV were run in every method. A d-block atom was also run from every high-spin filling of its s and d orbitals, and of their hybrids. Under about 100 eV, Hartree–Fock then made a like search of its own for the pair, and gives the lower of its two results. MP2 and CCSD(T) weren't run on that search's states.", "correlated_methods": "CCSD(T) is unrestricted MP2 in the triple-zeta basis, plus the difference between CCSD(T) and MP2 in the double-zeta one, without its highest empty orbitals. For the pair it's the lowest over the configurations that are lowest in r²SCAN, ωB97M-V or MP2. A run with an amplitude over 0.6 has broken down, and isn't counted, for the pair or for an atom. CCSD(T) also needs the same Hartree–Fock determinant in both bases. So under 100 eV it isn't given where a jump in the difference between their MP2 correlation energies suggests otherwise, as at about 0.2% of points. MP2 and CCSD(T) correlate the outer 21 of the 135 electrons, and are given only at distances where a gap still lies between those and the rest. In MP2 tests of four heavy pairs that freeze shallow shells, that raised the repulsion by up to 4% at 20 to 110 eV, and by up to 16% at a few eV.", "formulas": "ZBL, Kr–C and Molière aren't calculations of this pair. They're the general screened Coulomb formulas that simulators of sputtering and implantation use, with the last two on Firsov's screening length, as in SDTrimSP's manual (Mutzke et al., report IPP 2019-02).", "numerical_checks": "A sample of 89 pairs was searched again, about twice as widely. Atoms with open d shells are the hardest to search, and there is one such atom in 39 of those pairs, and two in 14. Of the sample's 1845 distances, the second search was over 0.05 eV lower at 5 (at worst by 0.08 eV, for Mg–La at 2.2 Å, or 4% of its energy of 2.11 eV), and the first at 4 (at worst by 0.12 eV, for Br–Zr at 2 Å, or 7.1% of its energy of -1.67 eV). At 24 test geometries of 12 pairs, a much finer grid, exact integrals on the same density, and dropping fewer nearly dependent functions each moved r²SCAN's repulsion by at most 0.004 eV, and at most 0.7%.", "lab_check": "This sort of pair hasn't been checked against measurements, which we have only for pairs of noble gases. Pairs of noble gases missed our check against 26 curves of 14 pairs, which were fitted to the scattering of fast beams between 1954 and 1974, and mostly come from one review (Leonas, Sov. Phys. Usp. 15, 266 (1973)). At the middles of those curves, from 0.4 to 78 eV, r²SCAN's closest approach is off by a mean 5.4% (the mark was 5%, the signed mean is +3.7% and the worst 13%), CCSD(T)'s by 5.4% and the ZBL formula's by 9.7%. In its changes between pairs, of a mean 0.61 Å, r²SCAN is off by 21% (the mark was a third), with the right sign in 219 of the 222 over 0.1 Å.", "free_atoms_in_r²SCAN": {"Ba": {"spin": 0, "highest_filled_level_eV": -3.21}, "Au": {"spin": 1, "highest_filled_level_eV": -6.33}}, "energies_eV": [{"distance_Å": 0.4, "r²SCAN": 9198.5, "LDA": 9177.0, "PBE0": 9194.1, "ωB97M-V": 9198.9, "Hartree–Fock": 9211.1, "ZBL": 10317.6, "Kr–C": 8850.6, "Molière": 10808.2}, {"distance_Å": 0.45, "r²SCAN": 6440.5, "LDA": 6422.5, "PBE0": 6438.2, "ωB97M-V": 6442.4, "Hartree–Fock": 6455.4, "MP2": 6450.2, "CCSD(T)": 6451.6, "ZBL": 7250.8, "Kr–C": 6132.9, "Molière": 7775.8}, {"distance_Å": 0.5, "r²SCAN": 4664.1, "LDA": 4648.5, "PBE0": 4662.8, "ωB97M-V": 4666.5, "Hartree–Fock": 4681.1, "MP2": 4674.9, "CCSD(T)": 4676.6, "ZBL": 5213.2, "Kr–C": 4347.1, "Molière": 5677.3}, {"distance_Å": 0.6, "r²SCAN": 2593.5, "LDA": 2580.4, "PBE0": 2593.6, "ωB97M-V": 2597.0, "Hartree–Fock": 2614.8, "MP2": 2606.5, "CCSD(T)": 2609.1, "ZBL": 2841.0, "Kr–C": 2303.8, "Molière": 3123.7}, {"distance_Å": 0.7, "r²SCAN": 1495.9, "LDA": 1485.4, "PBE0": 1496.8, "ωB97M-V": 1499.4, "Hartree–Fock": 1515.5, "MP2": 1504.9, "CCSD(T)": 1508.6, "ZBL": 1632.4, "Kr–C": 1287.3, "Molière": 1770.7}, {"distance_Å": 0.8, "r²SCAN": 905.4, "LDA": 896.8, "PBE0": 906.1, "ωB97M-V": 908.4, "Hartree–Fock": 921.3, "MP2": 913.0, "CCSD(T)": 915.1, "ZBL": 976.0, "Kr–C": 746.6, "Molière": 1025.1}, {"distance_Å": 0.9, "r²SCAN": 563.0, "LDA": 555.6, "PBE0": 563.4, "ωB97M-V": 565.2, "Hartree–Fock": 576.8, "MP2": 569.0, "CCSD(T)": 570.8, "ZBL": 602.5, "Kr–C": 444.7, "Molière": 602.9}, {"distance_Å": 1.0, "r²SCAN": 351.9, "LDA": 346.4, "PBE0": 352.4, "ωB97M-V": 353.7, "Hartree–Fock": 363.0, "MP2": 356.3, "CCSD(T)": 357.9, "ZBL": 382.2, "Kr–C": 270.0, "Molière": 359.1}, {"distance_Å": 1.1, "r²SCAN": 221.5, "LDA": 217.5, "PBE0": 222.1, "ωB97M-V": 223.2, "Hartree–Fock": 230.2, "MP2": 225.0, "CCSD(T)": 226.1, "ZBL": 248.3, "Kr–C": 166.3, "Molière": 216.0}, {"distance_Å": 1.2, "r²SCAN": 140.9, "LDA": 137.9, "PBE0": 141.5, "ωB97M-V": 142.4, "Hartree–Fock": 147.7, "MP2": 143.5, "CCSD(T)": 144.4, "ZBL": 164.8, "Kr–C": 103.5, "Molière": 131.0}, {"distance_Å": 1.3, "r²SCAN": 90.43, "LDA": 88.11, "PBE0": 91.09, "ωB97M-V": 91.78, "Hartree–Fock": 96.06, "MP2": 92.33, "CCSD(T)": 93.2, "ZBL": 111.5, "Kr–C": 65.01, "Molière": 80.05}, {"distance_Å": 1.4, "r²SCAN": 58.28, "LDA": 56.44, "PBE0": 58.95, "ωB97M-V": 59.57, "Hartree–Fock": 63.18, "MP2": 59.7, "CCSD(T)": 60.54, "ZBL": 76.81, "Kr–C": 41.11, "Molière": 49.19}, {"distance_Å": 1.5, "r²SCAN": 37.45, "LDA": 35.95, "PBE0": 38.14, "ωB97M-V": 38.72, "Hartree–Fock": 41.9, "MP2": 38.55, "CCSD(T)": 39.38, "ZBL": 53.75, "Kr–C": 26.15, "Molière": 30.38}, {"distance_Å": 1.6, "r²SCAN": 23.79, "LDA": 22.56, "PBE0": 24.51, "ωB97M-V": 25.07, "Hartree–Fock": 27.97, "MP2": 24.68, "CCSD(T)": 25.51, "ZBL": 38.14, "Kr–C": 16.71, "Molière": 18.85}, {"distance_Å": 1.8, "r²SCAN": 8.828, "LDA": 7.917, "PBE0": 9.594, "ωB97M-V": 10.16, "Hartree–Fock": 12.47, "MP2": 9.482, "CCSD(T)": 10.21, "ZBL": 19.91, "Kr–C": 6.907, "Molière": 7.337}, {"distance_Å": 2.0, "r²SCAN": 2.07, "LDA": 1.296, "PBE0": 2.766, "ωB97M-V": 3.365, "Hartree–Fock": 5.38, "MP2": 2.536, "CCSD(T)": 3.196, "ZBL": 10.79, "Kr–C": 2.892, "Molière": 2.892}, {"distance_Å": 2.2, "r²SCAN": -1.074, "LDA": -1.673, "PBE0": -0.388, "ωB97M-V": 0.18, "Hartree–Fock": 1.946, "MP2": -0.665, "CCSD(T)": -0.086, "ZBL": 6.019, "Kr–C": 1.223, "Molière": 1.151}, {"distance_Å": 2.4, "r²SCAN": -2.521, "LDA": -2.977, "PBE0": -1.862, "ωB97M-V": -1.347, "Hartree–Fock": 0.169, "MP2": -2.149, "CCSD(T)": -1.656, "ZBL": 3.427, "Kr–C": 0.522, "Molière": 0.462}], "closest_approach": {"about": "The turning point of a head-on collision with that energy in the centre-of-mass frame, by interpolating each method's energies.", "values": [{"energy_eV": 1, "distance_Å": {"r²SCAN": 2.053, "LDA": 2.014, "PBE0": 2.093, "ωB97M-V": 2.133, "Hartree–Fock": 2.273, "MP2": 2.077, "CCSD(T)": 2.116, "ZBL": 2.856, "Kr–C": 2.247, "Molière": 2.231}, "formulas'_errors_in_%_of_r²SCAN's_distance": {"ZBL": 39.1, "Kr–C": 9.5, "Molière": 8.7}, "of_the_methods_but_Hartree–Fock": {"spread_in_%_of_r²SCAN's_distance": 5.8, "against_ZBL": "all stop the atoms closer together"}}, {"energy_eV": 3, "distance_Å": {"r²SCAN": 1.961, "LDA": 1.931, "PBE0": 1.99, "ωB97M-V": 2.017, "Hartree–Fock": 2.128, "MP2": 1.98, "CCSD(T)": 2.009, "ZBL": 2.448, "Kr–C": 1.992, "Molière": 1.992}, "formulas'_errors_in_%_of_r²SCAN's_distance": {"ZBL": 24.8, "Kr–C": 1.5, "Molière": 1.6}, "of_the_methods_but_Hartree–Fock": {"spread_in_%_of_r²SCAN's_distance": 4.4, "against_ZBL": "all stop the atoms closer together"}}, {"energy_eV": 10, "distance_Å": {"r²SCAN": 1.777, "LDA": 1.759, "PBE0": 1.792, "ωB97M-V": 1.803, "Hartree–Fock": 1.854, "MP2": 1.79, "CCSD(T)": 1.804, "ZBL": 2.026, "Kr–C": 1.716, "Molière": 1.734}, "formulas'_errors_in_%_of_r²SCAN's_distance": {"ZBL": 14.0, "Kr–C": -3.4, "Molière": -2.4}, "of_the_methods_but_Hartree–Fock": {"spread_in_%_of_r²SCAN's_distance": 2.5, "against_ZBL": "all stop the atoms closer together"}}, {"energy_eV": 30, "distance_Å": {"r²SCAN": 1.549, "LDA": 1.539, "PBE0": 1.555, "ωB97M-V": 1.559, "Hartree–Fock": 1.583, "MP2": 1.557, "CCSD(T)": 1.563, "ZBL": 1.672, "Kr–C": 1.47, "Molière": 1.503}, "formulas'_errors_in_%_of_r²SCAN's_distance": {"ZBL": 7.9, "Kr–C": -5.2, "Molière": -3.0}, "of_the_methods_but_Hartree–Fock": {"spread_in_%_of_r²SCAN's_distance": 1.5, "against_ZBL": "all stop the atoms closer together"}}, {"energy_eV": 100, "distance_Å": {"r²SCAN": 1.277, "LDA": 1.272, "PBE0": 1.279, "ωB97M-V": 1.28, "Hartree–Fock": 1.291, "MP2": 1.282, "CCSD(T)": 1.284, "ZBL": 1.329, "Kr–C": 1.207, "Molière": 1.255}, "formulas'_errors_in_%_of_r²SCAN's_distance": {"ZBL": 4.0, "Kr–C": -5.5, "Molière": -1.8}, "of_the_methods_but_Hartree–Fock": {"spread_in_%_of_r²SCAN's_distance": 1.0, "against_ZBL": "all stop the atoms closer together"}}, {"energy_eV": 300, "distance_Å": {"r²SCAN": 1.034, "LDA": 1.031, "PBE0": 1.035, "ωB97M-V": 1.036, "Hartree–Fock": 1.042, "MP2": 1.037, "CCSD(T)": 1.038, "ZBL": 1.055, "Kr–C": 0.979, "Molière": 1.035}, "formulas'_errors_in_%_of_r²SCAN's_distance": {"ZBL": 2.0, "Kr–C": -5.4, "Molière": 0.1}, "of_the_methods_but_Hartree–Fock": {"spread_in_%_of_r²SCAN's_distance": 0.7, "against_ZBL": "all stop the atoms closer together"}}, {"energy_eV": 1000, "distance_Å": {"r²SCAN": 0.78, "LDA": 0.778, "PBE0": 0.78, "ωB97M-V": 0.78, "Hartree–Fock": 0.783, "MP2": 0.781, "CCSD(T)": 0.782, "ZBL": 0.795, "Kr–C": 0.746, "Molière": 0.805}, "formulas'_errors_in_%_of_r²SCAN's_distance": {"ZBL": 2.0, "Kr–C": -4.4, "Molière": 3.2}, "of_the_methods_but_Hartree–Fock": {"spread_in_%_of_r²SCAN's_distance": 0.5, "against_ZBL": "all stop the atoms closer together"}}, {"energy_eV": 3000, "distance_Å": {"r²SCAN": 0.574, "LDA": 0.574, "PBE0": 0.574, "ωB97M-V": 0.575, "Hartree–Fock": 0.576, "MP2": 0.575, "CCSD(T)": 0.575, "ZBL": 0.591, "Kr–C": 0.557, "Molière": 0.607}, "formulas'_errors_in_%_of_r²SCAN's_distance": {"ZBL": 2.8, "Kr–C": -3.0, "Molière": 5.7}, "of_the_methods_but_Hartree–Fock": {"spread_in_%_of_r²SCAN's_distance": 0.3, "against_ZBL": "all stop the atoms closer together"}}]}, "momentum_transfer_cross_section": {"about": "The classical scattering integral of 1 − cos θ over the impact area, at that energy in the centre-of-mass frame, by our own quadrature. A calculated curve counts only where it's positive, so the pair's attraction is left out. The nuclear stopping is the energy that the moving atom loses to one at rest, integrated over the impact area, and so is that area times half its loss in a head-on collision. It's for the elements' mean masses, and leaves out electronic stopping.", "values": [{"energy_eV": 100, "area_Å²": {"r²SCAN": 5.81, "LDA": 5.76, "PBE0": 5.82, "ωB97M-V": 5.83, "Hartree–Fock": 5.93, "MP2": 5.85, "CCSD(T)": 5.87, "ZBL": 6.35, "Kr–C": 5.14, "Molière": 5.49}, "formulas'_errors_in_%_of_r²SCAN's_area": {"ZBL": 9.3, "Kr–C": -11.4, "Molière": -5.5}, "nuclear_stopping": {"Ba on Au": {"energy_in_the_laboratory_eV": 170, "eV_Å²": {"r²SCAN": 477.0, "ZBL": 521.0}}, "Au on Ba": {"energy_in_the_laboratory_eV": 243, "eV_Å²": {"r²SCAN": 684.0, "ZBL": 748.0}}}}, {"energy_eV": 300, "area_Å²": {"r²SCAN": 3.88, "LDA": 3.86, "PBE0": 3.89, "ωB97M-V": 3.89, "Hartree–Fock": 3.93, "MP2": 3.91, "CCSD(T)": 3.91, "ZBL": 4.07, "Kr–C": 3.46, "Molière": 3.82}, "formulas'_errors_in_%_of_r²SCAN's_area": {"ZBL": 4.7, "Kr–C": -10.9, "Molière": -1.7}, "nuclear_stopping": {"Ba on Au": {"energy_in_the_laboratory_eV": 509, "eV_Å²": {"r²SCAN": 957.0, "ZBL": 1000.0}}, "Au on Ba": {"energy_in_the_laboratory_eV": 730, "eV_Å²": {"r²SCAN": 1370.0, "ZBL": 1440.0}}}}, {"energy_eV": 1000, "area_Å²": {"r²SCAN": 2.3, "LDA": 2.29, "PBE0": 2.3, "ωB97M-V": 2.3, "Hartree–Fock": 2.32, "MP2": 2.31, "CCSD(T)": 2.31, "ZBL": 2.37, "Kr–C": 2.08, "Molière": 2.38}, "formulas'_errors_in_%_of_r²SCAN's_area": {"ZBL": 3.0, "Kr–C": -9.8, "Molière": 3.7}, "nuclear_stopping": {"Ba on Au": {"energy_in_the_laboratory_eV": 1697, "eV_Å²": {"r²SCAN": 1890.0, "ZBL": 1950.0}}, "Au on Ba": {"energy_in_the_laboratory_eV": 2434, "eV_Å²": {"r²SCAN": 2710.0, "ZBL": 2790.0}}}}, {"energy_eV": 3000, "area_Å²": {"r²SCAN": 1.29, "LDA": 1.29, "PBE0": 1.29, "ωB97M-V": 1.29, "Hartree–Fock": 1.3, "MP2": 1.3, "CCSD(T)": 1.3, "ZBL": 1.35, "Kr–C": 1.2, "Molière": 1.42}, "formulas'_errors_in_%_of_r²SCAN's_area": {"ZBL": 4.6, "Kr–C": -7.2, "Molière": 9.7}, "nuclear_stopping": {"Ba on Au": {"energy_in_the_laboratory_eV": 5092, "eV_Å²": {"r²SCAN": 3190.0, "ZBL": 3330.0}}, "Au on Ba": {"energy_in_the_laboratory_eV": 7303, "eV_Å²": {"r²SCAN": 4570.0, "ZBL": 4780.0}}}}]}, "electronic_states": {"about": "In r²SCAN. The screening is the energy as a share of the bare nuclei's repulsion. The spin is the excess of electrons with one spin over those with the other, or 2S. Where S² is well over S(S + 1), the determinant mixes several spin states, and its spin needn't be the true ground state's. Other methods' spins are given where their lowest configuration's differs. A dipole is positive if the second atom's end is. The next configuration's energy is over the lowest's, and is given only where one that was run lies within 1 eV. It has to differ in its numbers of σ, π, δ or φ electrons, or of doubly filled orbitals.", "values": [{"distance_Å": 0.4, "screening": 0.0578, "electrons": "46 σ, 55 π, 26 δ, 8 φ", "spin": 3, "S²": 3.76, "highest_filled_level_eV": -4.27, "dipole_D": -3.91, "next_configuration_eV": 0.25, "starts_tried": 19}, {"distance_Å": 0.45, "screening": 0.0455, "electrons": "46 σ, 54 π, 27 δ, 8 φ", "spin": 3, "S²": 3.76, "highest_filled_level_eV": -4.53, "dipole_D": -2.94, "spin_in_other_methods": {"LDA": 1, "ωB97M-V": 1, "MP2": 1}, "next_configuration_eV": 0.1, "starts_tried": 18}, {"distance_Å": 0.5, "screening": 0.0366, "electrons": "46 σ, 53 π, 28 δ, 8 φ", "spin": 1, "S²": 0.76, "highest_filled_level_eV": -3.9, "dipole_D": -0.75, "starts_tried": 17}, {"distance_Å": 0.6, "screening": 0.0244, "electrons": "46 σ, 54 π, 27 δ, 8 φ", "spin": 3, "S²": 3.76, "highest_filled_level_eV": -4.16, "dipole_D": -2.32, "next_configuration_eV": 0.61, "starts_tried": 25}, {"distance_Å": 0.7, "screening": 0.0164, "electrons": "46 σ, 56 π, 27 δ, 6 φ", "spin": 3, "S²": 3.76, "highest_filled_level_eV": -2.16, "dipole_D": -1.77, "spin_in_other_methods": {"Hartree–Fock": 5}, "next_configuration_eV": 0.26, "starts_tried": 28}, {"distance_Å": 0.8, "screening": 0.0114, "electrons": "47 σ, 58 π, 26 δ, 4 φ", "spin": 5, "S²": 8.76, "highest_filled_level_eV": -3.24, "dipole_D": 1.8, "spin_in_other_methods": {"LDA": 3}, "next_configuration_eV": 0.17, "starts_tried": 30}, {"distance_Å": 0.9, "screening": 0.00795, "electrons": "50 σ, 56 π, 25 δ, 4 φ", "spin": 1, "S²": 0.82, "highest_filled_level_eV": -2.27, "dipole_D": 0.5, "next_configuration_eV": 0.15, "starts_tried": 23}, {"distance_Å": 1.0, "screening": 0.00552, "electrons": "50 σ, 57 π, 24 δ, 4 φ", "spin": 1, "S²": 0.77, "highest_filled_level_eV": -2.0, "dipole_D": -1.22, "next_configuration_eV": 0.12, "starts_tried": 20}, {"distance_Å": 1.1, "screening": 0.00383, "electrons": "50 σ, 57 π, 24 δ, 4 φ", "spin": 1, "S²": 0.77, "highest_filled_level_eV": -2.23, "dipole_D": -4.05, "next_configuration_eV": 0.42, "starts_tried": 17}, {"distance_Å": 1.2, "screening": 0.00265, "electrons": "50 σ, 57 π, 24 δ, 4 φ", "spin": 1, "S²": 0.77, "highest_filled_level_eV": -2.37, "dipole_D": -5.51, "next_configuration_eV": 0.58, "starts_tried": 14}, {"distance_Å": 1.3, "screening": 0.00185, "electrons": "50 σ, 57 π, 24 δ, 4 φ", "spin": 1, "S²": 0.76, "highest_filled_level_eV": -2.42, "dipole_D": -6.38, "next_configuration_eV": 0.64, "starts_tried": 14}, {"distance_Å": 1.4, "screening": 0.00128, "electrons": "50 σ, 57 π, 24 δ, 4 φ", "spin": 1, "S²": 0.76, "highest_filled_level_eV": -2.41, "dipole_D": -6.94, "next_configuration_eV": 0.61, "starts_tried": 14}, {"distance_Å": 1.5, "screening": 0.000882, "electrons": "50 σ, 57 π, 24 δ, 4 φ", "spin": 1, "S²": 0.76, "highest_filled_level_eV": -2.35, "dipole_D": -7.3, "next_configuration_eV": 0.52, "starts_tried": 14}, {"distance_Å": 1.6, "screening": 0.000598, "electrons": "50 σ, 57 π, 24 δ, 4 φ", "spin": 1, "S²": 0.76, "highest_filled_level_eV": -2.26, "dipole_D": -7.54, "next_configuration_eV": 0.4, "starts_tried": 14}, {"distance_Å": 1.8, "screening": 0.000249, "electrons": "50 σ, 57 π, 24 δ, 4 φ", "spin": 1, "S²": 0.76, "highest_filled_level_eV": -2.05, "dipole_D": -7.91, "next_configuration_eV": 0.1, "starts_tried": 14}, {"distance_Å": 2.0, "screening": 6.5e-05, "electrons": "51 σ, 56 π, 24 δ, 4 φ", "spin": 1, "S²": 0.75, "highest_filled_level_eV": -2.65, "dipole_D": -0.55, "next_configuration_eV": 0.2, "starts_tried": 14}, {"distance_Å": 2.2, "screening": -3.71e-05, "electrons": "51 σ, 56 π, 24 δ, 4 φ", "spin": 1, "S²": 0.75, "highest_filled_level_eV": -2.72, "dipole_D": -0.99, "next_configuration_eV": 0.48, "starts_tried": 8}, {"distance_Å": 2.4, "screening": -9.5e-05, "electrons": "51 σ, 56 π, 24 δ, 4 φ", "spin": 1, "S²": 0.75, "highest_filled_level_eV": -2.82, "dipole_D": -1.63, "next_configuration_eV": 0.7, "starts_tried": 8}]}, "convergence_with_the_basis": [{"distance_Å": 0.6, "r²SCAN_eV": {"double_zeta": 2649.5, "triple_zeta": 2593.5, "quadruple_zeta": 2577.3}, "triple_over_quadruple_in_%": 0.6}, {"distance_Å": 1.0, "r²SCAN_eV": {"double_zeta": 361.0, "triple_zeta": 351.9, "quadruple_zeta": 349.4}, "triple_over_quadruple_in_%": 0.7}, {"distance_Å": 1.6, "r²SCAN_eV": {"double_zeta": 24.59, "triple_zeta": 23.79, "quadruple_zeta": 23.5}, "triple_over_quadruple_in_%": 1.3}, {"distance_Å": 2.0, "r²SCAN_eV": {"double_zeta": 2.374, "triple_zeta": 2.07, "quadruple_zeta": 2.002}, "triple_over_quadruple_in_%": 3.4}], "against_VASP": {"about": "How close VASP's PAW files can come. These are other runs than those above: r²SCAN without spin and with Fermi smearing of 0.3 eV, for the pair and its atoms, so that both codes treat spin and occupations alike. The values are free energies. VASP had its PBE-made files, a cubic box of 11 Å and the stated cutoff. Its error is against PySCF with all electrons, and includes those of its frozen cores, its overlapping spheres, its cutoff and its box, and that of PySCF's basis. The box's reached 3.5% in tests with Cs, at 3 eV. VASP's error is given as a percentage only where the all-electron repulsion is over 3 eV. A null is a run that didn't converge or finish, as VASP's may not where its spheres overlap far.", "values": [{"distance_Å": 1.1, "all_electrons_eV": 221.5, "VASP_eV": {"Ba_sv and Au at 400 eV": 208.3, "Ba_sv_GW and Au_sv_GW at 900 eV": 218.2}, "error_in_%": {"Ba_sv and Au at 400 eV": -5.9, "Ba_sv_GW and Au_sv_GW at 900 eV": -1.5}}, {"distance_Å": 1.2, "all_electrons_eV": 140.8, "VASP_eV": {"Ba_sv and Au at 400 eV": 149.5, "Ba_sv_GW and Au_sv_GW at 900 eV": 142.8}, "error_in_%": {"Ba_sv and Au at 400 eV": 6.2, "Ba_sv_GW and Au_sv_GW at 900 eV": 1.4}}, {"distance_Å": 1.3, "all_electrons_eV": 90.38, "VASP_eV": {"Ba_sv and Au at 400 eV": 107.1, "Ba_sv_GW and Au_sv_GW at 900 eV": 92.62}, "error_in_%": {"Ba_sv and Au at 400 eV": 18.5, "Ba_sv_GW and Au_sv_GW at 900 eV": 2.5}}, {"distance_Å": 1.4, "all_electrons_eV": 58.22, "VASP_eV": {"Ba_sv and Au at 400 eV": 74.62, "Ba_sv_GW and Au_sv_GW at 900 eV": 59.65}, "error_in_%": {"Ba_sv and Au at 400 eV": 28.2, "Ba_sv_GW and Au_sv_GW at 900 eV": 2.5}}, {"distance_Å": 1.5, "all_electrons_eV": 37.38, "VASP_eV": {"Ba_sv and Au at 400 eV": 50.3, "Ba_sv_GW and Au_sv_GW at 900 eV": 38.14}, "error_in_%": {"Ba_sv and Au at 400 eV": 34.6, "Ba_sv_GW and Au_sv_GW at 900 eV": 2.0}}, {"distance_Å": 1.6, "all_electrons_eV": 23.7, "VASP_eV": {"Ba_sv and Au at 400 eV": 32.9, "Ba_sv_GW and Au_sv_GW at 900 eV": 24.07}, "error_in_%": {"Ba_sv and Au at 400 eV": 38.8, "Ba_sv_GW and Au_sv_GW at 900 eV": 1.6}}, {"distance_Å": 1.8, "all_electrons_eV": 8.642, "VASP_eV": {"Ba_sv and Au at 400 eV": 12.73, "Ba_sv_GW and Au_sv_GW at 900 eV": 8.754}, "error_in_%": {"Ba_sv and Au at 400 eV": 47.3, "Ba_sv_GW and Au_sv_GW at 900 eV": 1.3}}, {"distance_Å": 2.0, "all_electrons_eV": 1.951, "VASP_eV": {"Ba_sv and Au at 400 eV": 3.752, "Ba_sv_GW and Au_sv_GW at 900 eV": 2.015}}, {"distance_Å": 2.2, "all_electrons_eV": -1.08, "VASP_eV": {"Ba_sv and Au at 400 eV": -0.234, "Ba_sv_GW and Au_sv_GW at 900 eV": -1.03}}, {"distance_Å": 2.4, "all_electrons_eV": -2.458, "VASP_eV": {"Ba_sv and Au at 400 eV": -2.041, "Ba_sv_GW and Au_sv_GW at 900 eV": -2.41}}]}, "run_times": ["a free atom's levels in PySCF, in r²SCAN and then Hartree–Fock, to choose its frozen core, 2 runs (1 atoms): 6 to 28 s each on 16 vCPUs (AMD EPYC).", "all-electron runs of a free atom in PySCF: a search of its configurations in r²SCAN, and then LDA, PBE0, ωB97M-V, Hartree–Fock, MP2 and CCSD(T), 2 runs (1 atoms): 113 to 216 s each on 16 vCPUs (AMD EPYC).", "all-electron runs of the pair at each distance in PySCF: a search of its configurations in r²SCAN, and then LDA, PBE0, ωB97M-V, Hartree–Fock, MP2 and CCSD(T) (2 atoms): 10,409 s on 32 vCPUs (AMD EPYC).", "a search of the pair's configurations, in all-electron Hartree–Fock in PySCF (2 atoms): 3,428 s on 32 vCPUs (AMD EPYC).", "all-electron runs of a free atom in PySCF, from each high-spin filling of its s and d orbitals: r²SCAN, LDA, PBE0, ωB97M-V, Hartree–Fock, MP2 and CCSD(T) (1 atoms): 109 s on 16 vCPUs (AMD EPYC).", "all-electron r²SCAN single points without spin in PySCF, of the pair and its atoms (2 atoms): 416 s on 16 vCPUs (AMD EPYC)."]}